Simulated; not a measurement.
{"material": "amorphous C₄₂H₂₉Si₂₉ at 2.034 g/cm³", "nominal_atomic_percent": {"C": 42.0, "H": 29.0, "Si": 29.0}, "how_its_cells_were_made": "Learned potentials (NEPs) cooled 6 melts of about 124 atoms (starting temperature 3400 to 3900 K) at 7.4 to 8.4 K/ps, at the stated density. Of several coolings of each, the amorphous one of lowest energy was annealed by the learned potential PET-MAD. The amorphous ones were 6 from the NEP fitted to PBEsol. VASP, in r²SCAN+rVV10 without spin, then relaxed each glass's atoms at 0 K. Springs hindered gas molecules from forming while it was hot. The density is an input. So fast a quench leaves far more dangling bonds than a real film has, and the composition may really crystallise or unmix.", "cell": "Number 4 of 6. One cell's values scatter about the glass's.", "atoms_in_the_cell": {"C": 52, "H": 36, "Si": 36}, "structure": {"method": "A learned potential's quench, last relaxed in r²SCAN+rVV10 by our DFT code.", "cubic_cell_side_angstrom": 11.093, "positions_angstrom": {"C": [[5.46, 2.74, 2.64], [8.81, 0.93, 8.52], [8.52, 2.51, 3.38], [7.05, 10.12, 4.05], [3.62, 8.3, 2.18], [5.66, 2.09, 9.48], [0.64, 6.86, 2.76], [0.08, 2.73, 4.07], [0.34, 9.5, 0.92], [1.08, 6.54, 1.29], [8.31, 9.88, 0.63], [0.85, 2.54, 0.66], [6.42, 0.12, 3.06], [6.3, 7.24, 2.73], [1.69, 3.39, 1.49], [6.79, 8.19, 6.38], [3.2, 0.77, 10.08], [9.43, 6.09, 7.86], [6.52, 7.0, 9.08], [5.7, 10.89, 6.99], [2.51, 0.51, 2.19], [9.03, 3.67, 10.06], [10.75, 1.83, 1.14], [5.54, 6.15, 8.17], [4.7, 2.57, 1.24], [9.7, 0.59, 9.64], [0.36, 5.34, 9.99], [11.08, 10.31, 3.44], [4.1, 7.3, 10.77], [1.57, 7.38, 5.68], [5.65, 10.21, 8.35], [3.92, 5.44, 1.99], [10.91, 8.99, 10.86], [8.59, 8.9, 8.78], [7.18, 5.18, 6.02], [9.17, 7.82, 2.61], [5.63, 4.1, 3.42], [4.27, 9.18, 4.86], [6.38, 7.74, 1.2], [9.89, 4.64, 1.73], [2.87, 1.39, 3.48], [6.63, 4.84, 0.47], [10.23, 5.59, 4.81], [5.41, 2.37, 5.42], [7.49, 1.66, 0.68], [8.12, 7.9, 5.57], [10.4, 3.35, 7.16], [8.43, 3.1, 4.61], [5.12, 10.6, 0.33], [2.27, 4.57, 4.39], [4.49, 6.52, 5.0], [9.02, 6.75, 10.91]], "H": [[7.85, 0.41, 8.51], [4.48, 2.92, 5.67], [6.54, 0.51, 6.92], [0.24, 2.77, 7.22], [8.08, 3.48, 9.53], [2.43, 0.89, 4.36], [2.81, 10.59, 2.47], [4.86, 2.63, 8.97], [7.95, 10.55, 4.52], [2.49, 11.03, 10.05], [6.53, 2.1, 8.81], [2.79, 1.63, 9.55], [1.39, 5.39, 9.63], [3.38, 4.28, 10.63], [7.67, 2.56, 6.9], [7.26, 4.69, 7.0], [2.84, 8.98, 2.49], [5.66, 1.82, 6.31], [0.92, 8.25, 5.54], [10.36, 6.69, 7.82], [9.04, 10.29, 1.34], [1.11, 2.48, 10.69], [3.67, 7.44, 9.78], [5.66, 5.08, 8.34], [3.73, 10.04, 4.45], [4.78, 0.36, 6.8], [9.18, 9.1, 7.88], [4.51, 6.38, 8.45], [0.72, 10.4, 4.24], [2.29, 4.23, 5.44], [1.32, 7.0, 6.68], [10.11, 10.63, 3.84], [10.99, 1.67, 4.31], [3.65, 7.96, 7.27], [8.89, 8.68, 5.75], [10.76, 0.79, 9.44]], "Si": [[1.78, 3.04, 3.42], [5.87, 5.44, 2.15], [8.44, 7.06, 9.12], [4.9, 1.42, 3.79], [4.0, 5.1, 3.88], [9.36, 9.9, 10.14], [9.97, 6.1, 2.98], [3.39, 7.82, 5.81], [8.57, 4.96, 0.32], [4.8, 8.77, 0.75], [6.78, 10.94, 1.05], [8.22, 8.03, 1.0], [0.48, 4.84, 0.8], [3.45, 3.93, 1.0], [9.21, 1.9, 10.95], [1.03, 6.09, 4.44], [5.0, 0.21, 9.64], [10.95, 8.59, 2.59], [7.12, 1.83, 2.5], [8.83, 6.19, 6.02], [5.93, 9.66, 5.57], [3.02, 6.85, 1.18], [7.69, 8.24, 3.72], [5.89, 6.51, 6.32], [6.13, 2.88, 0.05], [10.91, 7.04, 10.87], [10.14, 4.54, 8.74], [4.72, 7.84, 3.61], [3.81, 0.88, 0.79], [10.14, 3.76, 5.26], [0.58, 0.1, 1.82], [6.68, 3.73, 4.93], [5.88, 6.57, 10.81], [9.01, 2.09, 7.26], [6.75, 8.75, 8.27], [10.09, 2.89, 2.55]]}}, "density": {"method": "It's an input.", "g_per_cm3": 2.03}, "pressure": {"method": "The static pressure at that density, in r²SCAN+rVV10 by our DFT code.", "known_error": "It was within 1.5 GPa of VASP's in 19 films. It depends on the quench, and isn't a prediction of a deposited film's stress.", "gpa": -4.4}, "thermal_conductivity": {"method": "Calculated by the harmonic theory of Allen and Feldman, in r²SCAN+rVV10 without spin, by our plane-wave PAW DFT code. That relaxed the cell's atoms again at its volume, to 0.003 eV/Å, and found its force constants by perturbation theory, at 500 eV and the k-point (¼, ¼, ¼). They were interpolated to 4×4×4 wavevectors. The long-ranged forces of the Born charges are left out in this cell, where the filled and empty levels at that k-point, which may be a defect's, lie within 0.5 eV, and the levels there are smeared by 0.05 eV. A mode's diffusivity sums its couplings to the others by the heat flux, and we gave that sum's delta function a Gaussian's standard deviation of 1.8 meV, which is four spacings of the lower half of the modes. The modes have Bose–Einstein statistics, and the structure is frozen at every temperature. Anharmonicity, the long free paths of sound waves, any electrons' heat and a film's interfaces are left out.", "known_error": "It failed its check, and can read far too low. For 17 films of silicon nitride, silicon and carbon at room temperature, it gave a median 0.7 of the measured value, and 0.4 to 1.0 for eight in ten. It told them apart no better than one constant does. Hydrogenated silicon came out at a third of the measured value, and a bulk diamond-like carbon at under a tenth. Three carbon films read 0.8 to 1.5 at room temperature, and 0.4 to 0.9 at 100 K.", "cautions": ["Some of these results are doubtful; see the notes after them."], "at_300_k_w_per_m_k": 0.79, "along_x_y_and_z_at_300_k_w_per_m_k": [0.759, 0.858, 0.752], "by_temperature_w_per_m_k": {"100 K": 0.333, "150 K": 0.509, "200 K": 0.636, "250 K": 0.725, "300 K": 0.79, "400 K": 0.871, "500 K": 0.918, "600 K": 0.946}, "notes_on_the_results": {"cautions": ["In this cell, halving or doubling the Gaussian changes the value at 100 K by 16%."]}}, "run_times": ["r²SCAN+rVV10 relaxation, perturbation theory and Allen–Feldman sums in our DFT code (124 atoms): 613 s on 16 vCPUs (AMD EPYC)."]}